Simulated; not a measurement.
{"title": "Selective deposition: the packing of a layer of Si(nPr)Cl₃ [trichloro(propyl)silane] on amorphous HfO₂ with 6.7 OH per nm²", "series": [{"series": "Selective deposition: a layer of Si(nPr)Cl₃ [trichloro(propyl)silane] on each surface", "what_changes": "the surface"}, {"series": "Selective deposition: a layer of each inhibitor on amorphous HfO₂ with 6.7 OH per nm²", "what_changes": "the inhibitor"}], "layer": "a layer of SiC₃H₇Cl₂ from Si(nPr)Cl₃, held by Si–O bonds, in place of some of the face's H", "equation": "Si(nPr)Cl₃ + H* → SiC₃H₇Cl₂* + HCl", "notation": "A star marks what is bound to the surface.", "method": {"slab": "The slab was cut from a glass that the learned potential PET-MAD-S 1.6 quenched from the melt, and that r²SCAN+rVV10 relaxed to zero stress. Its lower part is held, and carries three split water molecules. That potential placed the water, and annealed the slab, and r²SCAN+rVV10 then chose among several forms. For this record DFT relaxed all but the 49 held atoms of the slab's 105 (Hf₂₈H₁₄O₆₃), in a periodic cell of 11.05 by 10.82 Å at 92° (1.19 nm²) that is 32.5 Å high.", "dft": "Plane-wave PAW DFT, with a cutoff of 540 eV (around which the plane waves fade out), the Γ point alone, Gaussian smearing of 0.01 eV and a dipole correction. Each gas is one molecule in a box, at the same cutoff. Structures were converged on r²SCAN+rVV10's own forces, nearly always to 0.04 eV/Å, and to 0.1 unless a doubt says otherwise, by our optimiser, in which a learned potential only chooses the next point. Each energy is then a single point with a search for lower electronic states, magnetic ones included. The values in HSE06-D3(BJ), optB88-vdW, rev-vdW-DF2 and ωB97M-V are such single points on r²SCAN+rVV10's structures, and not those methods' own minima or saddles.", "form": "Its form is the product of a first reaction on the clean face: exchange of its Cl with the face's O–H. Our rule on r²SCAN+rVV10's rates picked it as the likeliest to last, of the forms that were calculated.", "search": "Molecules were added one at a time, from 333 starts in all, which the potential PET-MAD (PET-MAD-S 1.6, learned from r²SCAN without spin), with D3(BJ) added, relaxed and ranked. In that search each took the lowest site that was left, and the earlier ones kept theirs, though DFT may have preferred other sites at each coverage. The best were also annealed from 450 K with a second learned potential. At each listed coverage DFT took a few steps from the best few of each search, and relaxed the lowest. A lower packing may exist."}, "known_errors": ["This method's transition states missed our check against measurements: r²SCAN+rVV10 put 18 of 19, mostly of small molecules on silicon and metals, lower against the gas than experiments do, and was off by 0.38 eV on average (76% of their mean size, or 3.7 decades in a rate at 250 °C), and rev-vdW-DF2 by 0.30 eV (59%). A second check judged r²SCAN+rVV10's mean errors by pass marks that we fixed beforehand. Its measurements are mostly of small molecules, and its desorptions mostly of weakly bound ones, near 200 K. The 55 free-energy barriers to desorption from metals were 22% off, mostly too high, which passes, but is no better than guessing one value for all (rev-vdW-DF2 was 30% off, mostly too low, and misses). Without Au and Ag r²SCAN+rVV10's error is 32%, which would miss. The 31 on bare oxides and graphite were 18% off, which passes (rev-vdW-DF2 was 29% off, and misses). The 20 prefactors of desorption were 1.5 decades off, mostly too high, which only just passes, but is no better than guessing one value for all. The 16 free-energy barriers to a first reaction on metals were 26% off, mostly too low, which misses (rev-vdW-DF2 was 26% off, mostly too low, and misses). The 14 free-energy barriers to a layer's decomposition on metals were 51% off, mostly too high, which misses, and is no better than guessing one value for all (rev-vdW-DF2 was 50% off, and misses). The worst was four times too high, in a perfect layer that left its fragments no free site, and 3 more layers gave no value. The 10 chances that a precursor reacts at a collision were 4.2 decades off, too high in 8, which misses, and is no better than guessing one value for all (rev-vdW-DF2 was 4.0 decades off, too high in 8, and misses). About half of those references are our estimates from the dose that saturates a face, whereas the calculation is for its best site. The 12 chances that H₂ or CH₄ reacts at a collision with a metal were 1.6 decades off, too high in 12, which passes (rev-vdW-DF2 was 1.0 decades off, too high in 10, and passes). The 43 full layers' densities were 27% off, which misses. On metals the outcome was right for 42 of 43 molecules that react on heating, and 18 of 27 that leave whole, which misses. Another 5 of its slowest cases hadn't ended. No rate was checked for a precursor of Mo, Ru or Hf, on a native oxide, or for any precursor on a layer.", "Of 30 random early layers that were searched again, twice as hard and from another seed, 28 (nine on conductors) were compared in r²SCAN+rVV10, as the other two had since been given another form. The full layer's count changed in 10 (36%), by one molecule in seven and by two in three, so its density is rough. At the same coverage the mean energy of adding moved by 0.05 eV on average (4% of its mean size), either way. The first molecule's moved by over 0.1 eV in five, and by 0.69 eV (32%) at most.", "This is one patch of 1.2 nm² of one glass, whose sites differ from each other and from other patches'.", "Every molecule takes one form, that of the first on the clean face, and counts only if it lies about as close to the face as that. Later reactions, such as further bonds to the face or cross-links, are left out, as are the barriers to adding each molecule. The cell holds a whole number of molecules, so the density comes in steps of 0.84 per nm². A real layer has disorder and gaps that so small a cell can't show.", "Energies are electronic ones, extrapolated to no smearing, with no zero-point, thermal or entropy terms and no spin–orbit coupling. They hold for this slab and coverage, and the slab's size wasn't varied for this case.", "These are calculated steps on ideal slabs, and no forecast of whether or where a film grows, even where the methods agree. A rule that we built on such steps called 22 of 50 published cases of selective deposition rightly (44%), where always saying “no selectivity” gets 25."], "coverages": {"about": "An energy of adding is the equation's, for each molecule that was added since the row before, and is negative where that is favourable. Heights are those of each molecule's top atom above the clean face's four highest heavy atoms. The hidden share and the widest opening (a circle's diameter) are of the molecules' van der Waals spheres, seen from straight above. The spacing is the mean distance to the nearest molecule's foot. Charges are Bader's, for each molecule's largest fragment. All but the energies are r²SCAN+rVV10's.", "in_order": [{"molecules": 0, "per_nm2": 0.0, "protons_on_the_face": {"O–H": 8}, "dipole_e_Å": 0.45, "levels_from_the_vacuum_eV": {"highest_filled": -5.68, "lowest_empty": -1.4}}, {"molecules": 1, "per_nm2": 0.8, "energy_of_adding_eV": {"r²SCAN+rVV10": -1.02, "rev-vdW-DF2": -0.87, "optB88-vdW": -1.08, "HSE06-D3(BJ)": -1.16, "ωB97M-V": -1.11}, "bonds_to_the_face": {"Si–O": {"for_each_molecule": 1.0, "mean_Å": 1.59}}, "heights_Å": [3.4], "spacing_Å": 10.8, "hidden_share": 0.33, "widest_opening_Å": 7.6, "charge_e": 0.8, "protons_on_the_face": {"O–H": 7}, "dipole_e_Å": -0.03, "levels_from_the_vacuum_eV": {"highest_filled": -6.43, "lowest_empty": -2.13}}, {"molecules": 2, "per_nm2": 1.7, "bonds_to_the_face": {"Si–O": {"for_each_molecule": 1.0, "mean_Å": 1.6}}, "heights_Å": [2.2, 3.7], "spacing_Å": 4.8, "hidden_share": 0.66, "widest_opening_Å": 3.8, "charge_e": 0.81, "protons_on_the_face": {"O–H": 6}, "dipole_e_Å": -0.08, "levels_from_the_vacuum_eV": {"highest_filled": -6.53, "lowest_empty": -2.2}}, {"molecules": 3, "per_nm2": 2.5, "is": "the full layer", "bonds_to_the_face": {"Si–O": {"for_each_molecule": 1.0, "mean_Å": 1.61}, "Cl–Hf": {"for_each_molecule": 0.3, "mean_Å": 3.03}}, "heights_Å": [2.2, 5.2, 5.2], "spacing_Å": 5.0, "hidden_share": 0.82, "widest_opening_Å": 2.7, "charge_e": 0.82, "protons_on_the_face": {"O–H": 5}, "dipole_e_Å": 0.23, "levels_from_the_vacuum_eV": {"highest_filled": -6.0, "lowest_empty": -1.71}}, {"molecules": 4, "per_nm2": 3.3, "is": "one more than the full layer", "bonds_to_the_face": {"Si–O": {"for_each_molecule": 1.0, "mean_Å": 1.6}, "Cl–Hf": {"for_each_molecule": 0.2, "mean_Å": 2.95}}, "heights_Å": [4.6, 4.9, 5.6, 5.8], "spacing_Å": 4.3, "hidden_share": 0.95, "widest_opening_Å": 0.9, "charge_e": 0.82, "protons_on_the_face": {"O–H": 4}, "dipole_e_Å": 0.03, "levels_from_the_vacuum_eV": {"highest_filled": -6.24, "lowest_empty": -2.04}}]}, "full_layer": {"criterion": "By our own criterion the layer is full once further molecules would each gain over 0.8 eV less than the first, on average. That includes 0.2 eV, as its first molecule lies deeper than in the separate calculation on the clean face. The rest is, roughly and within bounds of our own, how much more weakly a molecule could bind and still be taken up and stay at 200 °C.", "molecules": 3, "per_nm2": 2.5, "count_by_each_method_among_the_listed_coverages": {"r²SCAN+rVV10": 3, "rev-vdW-DF2": 3, "optB88-vdW": 3, "HSE06-D3(BJ)": 3, "ωB97M-V": 3}}, "values": [{"quantity": "the energy of adding the first molecule", "eV": {"r²SCAN+rVV10": -1.02, "rev-vdW-DF2": -0.87, "optB88-vdW": -1.08, "HSE06-D3(BJ)": -1.16, "ωB97M-V": -1.11}, "agreement": "The slab's 5 methods with dispersion agree on the sign, and span 0.29 eV, or 28% of r²SCAN+rVV10's value."}, {"quantity": "the mean energy of adding a molecule, up to the full layer", "eV": {"r²SCAN+rVV10": -0.78, "rev-vdW-DF2": -0.66, "optB88-vdW": -0.9, "HSE06-D3(BJ)": -0.95, "ωB97M-V": -0.91}, "agreement": "The slab's 5 methods with dispersion agree on the sign, and span 0.29 eV, or 37% of r²SCAN+rVV10's value."}], "structure": {"about": "The full layer as r²SCAN+rVV10 relaxed it, in Å, without the hydrogens on carbon. The vacuum lies along +z.", "cell_in_the_plane": [[11.05, 0.0], [-0.3, 10.82]], "molecules": ["Si 6.42 5.44 19.31; C 8.23 8.01 22.13; C 8.04 6.79 21.24; C 6.74 6.87 20.43; Cl 8.06 5.33 18.01; Cl 6.55 3.67 20.41", "Si 1.03 3.89 18.37; C -0.02 2.58 22.23; C -0.11 3.33 20.91; C 1.15 3.15 20.06; Cl -0.55 2.88 17.43; Cl 0.47 5.85 18.70", "Si 2.85 10.18 18.38; C -1.32 9.52 18.55; C -0.04 10.34 18.44; C 1.19 9.50 18.80; Cl 3.38 11.74 19.63; Cl 4.20 8.71 18.99"], "atoms_of_the_face_that_they_are_bonded_to": "Hf 7.40 6.71 15.40; O 3.14 10.63 16.86; O 2.29 3.70 17.38; O 5.07 5.45 18.49"}, "run_times": ["search for a layer's packing with the learned potential PET-MAD and D3(BJ), 6 runs (118 to 183 atoms): 160 to 520 s each on 32 vCPUs (AMD EPYC, Intel Xeon).", "r²SCAN+rVV10 relaxation, with the learned potential PET-MAD choosing the steps, 3 runs (105 to 129 atoms): 23 to 163 s each on 16 vCPUs (AMD EPYC, Intel Xeon).", "r²SCAN+rVV10 single point, with a search for lower electronic states, 8 runs (105 to 165 atoms): 94 to 193 s each on 16 vCPUs (AMD EPYC, Intel Xeon).", "anneals by molecular dynamics, and relaxations with a learned potential, and not DFT, 5 runs (117 to 165 atoms): 101 to 186 s each on one shared H100.", "r²SCAN+rVV10 start of a relaxation, with the learned potential PET-MAD choosing the steps, 25 runs (117 to 165 atoms): 49 to 535 s each on 16 vCPUs (AMD EPYC, Intel Xeon).", "r²SCAN+rVV10 relaxation of a molecule in the DFT code, with the learned potential PET-MAD choosing the steps, 2 runs (2 to 14 atoms): 21 to 35 s each on 8 vCPUs (Intel Xeon).", "r²SCAN+rVV10 single point of a molecule in the DFT code, with a search for lower electronic states, 2 runs (2 to 14 atoms): 15 to 42 s each on 8 vCPUs (AMD EPYC).", "search for a layer's weakest molecule with the learned potential PET-MAD and D3(BJ) (144 atoms): 29 s on 16 vCPUs (Intel Xeon).", "rev-vdW-DF2 single point, with a search for lower electronic states, 6 runs (105 to 153 atoms): 49 to 191 s each on 16 vCPUs (AMD EPYC, Intel Xeon).", "optB88-vdW single point, with a search for lower electronic states, 6 runs (105 to 153 atoms): 69 to 337 s each on 16 vCPUs (AMD EPYC, Intel Xeon).", "HSE06-D3(BJ) single point, with a search for lower electronic states (105 atoms): 21 s on one H200.", "ωB97M-V single point, with a search for lower electronic states (105 atoms): 47 s on one H200.", "HSE06-D3(BJ) single point, with a search for lower electronic states, 5 runs (117 to 153 atoms): 726 to 1,221 s each on 16 vCPUs (AMD EPYC, Intel Xeon).", "ωB97M-V single point, with a search for lower electronic states, 5 runs (117 to 153 atoms): 2,200 to 6,815 s each on 16 vCPUs (AMD EPYC, Intel Xeon).", "rev-vdW-DF2 single point of a molecule in the DFT code, with a search for lower electronic states, 2 runs (2 to 14 atoms): 29 to 35 s each on 8 vCPUs (Intel Xeon).", "optB88-vdW single point of a molecule in the DFT code, with a search for lower electronic states, 2 runs (2 to 14 atoms): 32 to 34 s each on 8 vCPUs (Intel Xeon).", "HSE06-D3(BJ) single point of a molecule in the DFT code, with a search for lower electronic states, 2 runs (2 to 14 atoms): 26 to 51 s each on 8 vCPUs (Intel Xeon).", "ωB97M-V single point of a molecule in the DFT code, with a search for lower electronic states, 2 runs (2 to 14 atoms): 81 to 207 s each on 8 vCPUs (Intel Xeon)."]}